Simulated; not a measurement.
{"formula": "NiZrSnSe3", "space_group": "Cmcm", "property": "electric field gradients and quadrupole couplings", "method": {"name": "r²SCAN+rVV10", "program": "our DFT code", "known_error": "In our tests on 74 crystals, 83 quadrupole couplings of various elements lay typically 10% from the measured ones, and within 25% four times in five, though small ones can be far off."}, "notes": ["The gradients are for atoms at rest. Vzz is the tensor's principal value of largest size. A coupling is the size of eQVzz/h, for the isotope's tabulated quadrupole moment Q (Stone, IAEA, INDC(NDS)-0833, 2021). A site's number counts its element's sites in the structure's order.", "Spin–orbit coupling is left out, which can move the gradients at and beside Sn. In our tests it moved some heavy elements' by next to nothing, and Bi's in Bi₂Se₃ by over half.", "The gradient at Ni is less sure than the known error says. In our repeats of gradients over 0.3 × 10²¹ V/m² that passed our other checks, our DFT code's and VASP's sizes differed by over a quarter at 17 of 48 sites of Ni and 12 of 44 of Ir, against 4% of all others."], "caution": "Some of these results are doubtful; see the notes after them.", "structure": {"cell": {"a": 3.736, "b": 13.976, "c": 10.132}, "sites": [["Ni", "4c", 0, 0.4416, 0.25], ["Zr", "4a", 0, 0, 0], ["Sn", "4c", 0, 0.7992, 0.25], ["Se", "4c", 0, 0.0584, 0.25], ["Se", "8f", 0, 0.3624, 0.039]], "relaxed_in": "r²SCAN+rVV10", "starting_structure": "a calculated one from the Alexandria database"}, "values": {"sites": {"Ni": {"Vzz_1e21_V_per_m2": -1.03, "asymmetry": 0.25, "Vzz_axis": "along b", "isotope": "61Ni", "quadrupole_coupling_size_MHz": 4.04, "highest_NQR_line_MHz": 2.04}, "Zr": {"Vzz_1e21_V_per_m2": -4.58, "asymmetry": 0.24, "isotope": "91Zr", "quadrupole_coupling_size_MHz": 19.5, "highest_NQR_line_MHz": 5.78}, "Sn": {"Vzz_1e21_V_per_m2": -18.5, "asymmetry": 0.98}, "Se1": {"Vzz_1e21_V_per_m2": -7.72, "asymmetry": 0.25}, "Se2": {"Vzz_1e21_V_per_m2": 14.2, "asymmetry": 0.32}}}, "ground_state": {"method": "r²SCAN+rVV10", "program": "our DFT code", "energy_above_hull_meV_per_atom": 89, "magnetic_order": "none"}, "notes_on_the_results": {"notes": ["By Löwdin's projections, Ni's d orbitals hold 8.91 electrons, and dxy + dx²−y² − (dxz + dyz)/2 − dz² is −0.03, with z along the axis of Vzz. These counts move charge from anions to cations, so they compare only between sites with like neighbours, and to about 0.03 electron. A positive imbalance makes Vzz more positive, but uneven p orbitals, which aren't counted, often outweigh it.", "At Zr, Sn, Se1 and Se2, a coarser mesh of k-points may change the gradient by up to a quarter, or by 0.04 × 10²¹ V/m² where it is small.", "Where the asymmetry is near 1, Vzz's sign and axis say little.", "The remaining notes are on the crystal's structure and ground state.", "The ground state's bands, in r²SCAN+rVV10, touch or overlap only slightly, and that functional can close a real gap."]}, "run_times": {"this_property": ["Our DFT code, r²SCAN+rVV10 single point with electric field gradients, 2 runs (12 atoms): 19 s (800 k-points) and 26 s (432 k-points) on 16 vCPUs.", "Our DFT code, r²SCAN+rVV10 single point (12 atoms, 432 k-points): 20 s on 16 vCPUs (AMD EPYC).", "Together these used 17 vCPU-minutes."]}}